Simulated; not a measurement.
{"formula": "Cs2Cu3ZrF12", "space_group": "R-3m", "property": "infrared spectrum", "method": {"name": "r²SCAN, from the harmonic vibrations at Γ and the Born charges, with those charges from Berry phases, and with the electronic permittivity in HSE06", "program": "dft", "known_error": "In our tests of r²SCAN on 200 measured infrared and Raman lines of 41 crystals, half of the frequencies were within 1.6% and nine in ten within 7%, soft ones worst, but no intensity was compared with a measurement; none of those tests was on a magnet."}, "notes": ["In our tests HSE06's electronic permittivity was 5% below the measured one in MnO, and 7 to 25% below PBEsol+U's in four oxides.", "By symmetry, the optical modes are 5A1g + 7Eg, seen in Raman spectra alone; 7A2u + 10Eu, seen in infrared spectra alone; and 3A1u + 2A2g, seen in neither.", "Only a few kinds of bond are examined in naming a mode's motion, so it may also stretch others.", "The magnetic order has less symmetry than the atoms, and the modes are averaged over its domains, so any splitting that it causes is left out.", "The lines are at their harmonic, transverse frequencies. Stability away from Γ wasn't calculated. Intensities are areas, averaged over directions and for a mole of the formula as it's written. A relative one has the largest as 100, and is null where symmetry forbids the line. Brackets give the direction of the field that is absorbed. Only the main shares of the kinetic energy are given.", "The remaining notes are on the crystal's structure and ground state.", "r²SCAN can choose the wrong magnetic order, or give one to a crystal that really has none."], "caution": "The crystal's structure or ground state is in some doubt; see the notes after the results.", "values": {"infrared_active_lines": 17, "strongest_line_cm-1": 494, "its_intensity_km_per_mol": 1338, "total_intensity_km_per_mol": 4257, "highest_polar_longitudinal_frequency_cm-1": 603, "lines": [{"frequency_cm-1": 38, "symmetry": "A2g", "relative_intensity": null, "raman_active": false, "kinetic_energy": "F 100%"}, {"frequency_cm-1": 38, "symmetry": "Eu (⊥ c)", "relative_intensity": 10, "raman_active": false, "kinetic_energy": "Cs 61%, F 25%"}, {"frequency_cm-1": 39, "symmetry": "Eg", "relative_intensity": null, "raman_active": true, "kinetic_energy": "Cs 98%"}, {"frequency_cm-1": 39, "symmetry": "A2u (∥ c)", "relative_intensity": 3, "raman_active": false, "kinetic_energy": "Cs 65%, F 17%"}, {"frequency_cm-1": 52, "symmetry": "A1g", "relative_intensity": null, "raman_active": true, "kinetic_energy": "Cs 99%"}, {"frequency_cm-1": 70, "symmetry": "Eu (⊥ c)", "relative_intensity": 0, "raman_active": false, "kinetic_energy": "F 45%, Cu 30%, Zr 22%"}, {"frequency_cm-1": 78, "symmetry": "Eg", "relative_intensity": null, "raman_active": true, "kinetic_energy": "F 99%"}, {"frequency_cm-1": 94, "symmetry": "Eu (⊥ c)", "relative_intensity": 0, "raman_active": false, "kinetic_energy": "F 63%, Cu 37%"}, {"frequency_cm-1": 109, "symmetry": "Eg", "relative_intensity": null, "raman_active": true, "kinetic_energy": "F 100%"}, {"frequency_cm-1": 118, "symmetry": "A1u", "relative_intensity": null, "raman_active": false, "kinetic_energy": "F 96%"}, {"frequency_cm-1": 123, "symmetry": "Eu (⊥ c)", "relative_intensity": 5, "raman_active": false, "kinetic_energy": "F 59%, Cu 37%"}, {"frequency_cm-1": 127, "symmetry": "A1g", "relative_intensity": null, "raman_active": true, "kinetic_energy": "F 99%"}, {"frequency_cm-1": 139, "symmetry": "A2u (∥ c)", "relative_intensity": 10, "raman_active": false, "kinetic_energy": "Cu 39%, F 38%, Zr 23%"}, {"frequency_cm-1": 154, "symmetry": "A2u (∥ c)", "relative_intensity": 30, "raman_active": false, "kinetic_energy": "F 59%, Zr 27%"}, {"frequency_cm-1": 165, "symmetry": "Eu (⊥ c)", "relative_intensity": 4, "raman_active": false, "kinetic_energy": "F 65%, Cu 34%"}, {"frequency_cm-1": 167, "symmetry": "A1u", "relative_intensity": null, "raman_active": false, "kinetic_energy": "Cu 79%, F 21%"}, {"frequency_cm-1": 200, "symmetry": "Eu (⊥ c)", "relative_intensity": 5, "raman_active": false, "kinetic_energy": "F 60%, Cu 40%"}, {"frequency_cm-1": 207, "symmetry": "Eg", "relative_intensity": null, "raman_active": true, "kinetic_energy": "F 100%"}, {"frequency_cm-1": 214, "symmetry": "A2u (∥ c)", "relative_intensity": 3, "raman_active": false, "kinetic_energy": "F 84%"}, {"frequency_cm-1": 230, "symmetry": "Eg", "relative_intensity": null, "raman_active": true, "kinetic_energy": "F 100%"}, {"frequency_cm-1": 230, "symmetry": "Eu (⊥ c)", "relative_intensity": 6, "raman_active": false, "kinetic_energy": "F 67%, Zr 26%"}, {"frequency_cm-1": 243, "symmetry": "A1g", "relative_intensity": null, "raman_active": true, "kinetic_energy": "F 100%"}, {"frequency_cm-1": 268, "symmetry": "A2u (∥ c)", "relative_intensity": 0, "raman_active": false, "kinetic_energy": "F 68%, Cu 30%"}, {"frequency_cm-1": 329, "symmetry": "A1g", "relative_intensity": null, "raman_active": true, "kinetic_energy": "F 100%"}, {"frequency_cm-1": 349, "symmetry": "A2u (∥ c)", "relative_intensity": 7, "raman_active": false, "kinetic_energy": "Cu 67%, F 33%", "motion": "stretches Cu–F"}, {"frequency_cm-1": 358, "symmetry": "A2g", "relative_intensity": null, "raman_active": false, "kinetic_energy": "F 100%", "motion": "stretches Cu–F"}, {"frequency_cm-1": 392, "symmetry": "Eu (⊥ c)", "relative_intensity": 25, "raman_active": false, "kinetic_energy": "Cu 63%, F 37%", "motion": "stretches Cu–F"}, {"frequency_cm-1": 457, "symmetry": "Eg", "relative_intensity": null, "raman_active": true, "kinetic_energy": "F 100%", "motion": "stretches Zr–F"}, {"frequency_cm-1": 493, "symmetry": "A2u (∥ c)", "relative_intensity": 41, "raman_active": false, "kinetic_energy": "F 72%, Zr 27%", "motion": "stretches Zr–F"}, {"frequency_cm-1": 494, "symmetry": "Eu (⊥ c)", "relative_intensity": 100, "raman_active": false, "kinetic_energy": "F 70%, Zr 28%", "motion": "stretches Zr–F"}, {"frequency_cm-1": 540, "symmetry": "Eu (⊥ c)", "relative_intensity": 69, "raman_active": false, "kinetic_energy": "F 80%, Cu 20%", "motion": "stretches Cu–F"}, {"frequency_cm-1": 553, "symmetry": "Eg", "relative_intensity": null, "raman_active": true, "kinetic_energy": "F 100%", "motion": "stretches Cu–F"}, {"frequency_cm-1": 572, "symmetry": "A1u", "relative_intensity": null, "raman_active": false, "kinetic_energy": "F 83%, Cu 17%", "motion": "stretches Cu–F"}, {"frequency_cm-1": 577, "symmetry": "A1g", "relative_intensity": null, "raman_active": true, "kinetic_energy": "F 100%", "motion": "stretches Zr–F"}]}, "structure": {"cell": {"a": 7.138, "c": 20.57}, "sites": [["Cs", "6c", 0, 0, 0.396], ["Cu", "9d", 0.5, 0, 0.5], ["Zr", "3a", 0, 0, 0], ["F", "18h", 0.1299, 0.8701, 0.18], ["F", "18h", 0.1357, 0.8643, 0.9457]], "relaxed_in": "r²SCAN", "starting_structure": "a measured one from the Crystallography Open Database"}, "ground_state": {"method": "r²SCAN", "program": "dft", "energy_above_hull_meV_per_atom": 3, "magnetic_order": "ferrimagnetic", "kind_of_order_is_decided_in_this_method": false}, "notes_on_the_results": {"notes": ["The Born charges, as means over directions and each element's atoms, are 1.30 for Cs, 2.14 for Cu, 4.50 for Zr and −1.13 for F. A line's dipole needn't follow from the mean Born charges, since their principal values run from −2.00 to −0.60 for F.", "The remaining notes are on the crystal's structure and ground state.", "The magnetic order is undecided, since the lowest states are too close to rank with confidence.", "The gap depends on the order: in r²SCAN and on the same k-points, another state, with opposed spins and no net moment, has a gap that is 0.17 eV wider.", "A non-collinear magnetic order, of which none was calculated, is likely to be lower.", "In its magnetic order, a distortion shifts atoms by up to 0.02 Å, which is averaged out in the structure that is given.", "Without a U, the gap in r²SCAN of a compound with moments on an open d shell can be several times too narrow."]}, "run_times": {"this_property": ["r²SCAN finite-difference Γ-point phonons with their ground state, 2 runs (18 atoms, spin-polarised): 8.5 min (100 k-points) and 22 min (294 k-points) on 16 vCPUs (AMD EPYC).", "r²SCAN single point with Berry-phase polarisation, 32 runs (18 atoms, 6×6×6 k-mesh, spin-polarised): 21 to 95 s each on 16 vCPUs (AMD EPYC), summing to 26 min.", "HSE06 single point (18 atoms, 3×3×3 k-mesh, spin-polarised): 48 s on 16 vCPUs (AMD EPYC).", "HSE06 DFPT permittivity and Born charges with their ground state (18 atoms, 3×3×3 k-mesh, further k-points of its own for the field's response, spin-polarised): 5.1 min on 32 vCPUs (AMD EPYC).", "Together these used 18 vCPU-hours."]}}